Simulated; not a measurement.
{"formula": "Cs2MgFe(CN)6", "space_group": "Fm-3m", "property": "infrared spectrum", "method": {"name": "r²SCAN, from the harmonic vibrations at Γ and the Born charges", "program": "dft", "known_error": "In our tests of r²SCAN on 200 measured infrared and Raman lines of 41 crystals, half of the frequencies were within 1.6% and nine in ten within 7%, soft ones worst, but no intensity was compared with a measurement."}, "notes": ["Only a few kinds of bond are examined in naming a mode's motion, so it may also stretch others.", "The lines are at their harmonic, transverse frequencies. Stability away from Γ wasn't calculated. Intensities are areas, averaged over directions and for a mole of the formula as it's written. A relative one has the largest as 100, and is null where symmetry forbids the line. Only the main shares of the kinetic energy are given.", "The remaining notes are on the crystal's structure and ground state.", "The gap in r²SCAN is typically 20 to 30% too narrow, by our tests."], "structure": {"cell": {"a": 10.385}, "sites": [["Cs", "8c", 0.25, 0.25, 0.25], ["Mg", "4a", 0, 0, 0], ["Fe", "4b", 0.5, 0.5, 0.5], ["C", "24e", 0.3192, 0, 0], ["N", "24e", 0.2068, 0, 0]], "relaxed_in": "r²SCAN", "starting_structure": "a calculated one from the Materials Project"}, "values": {"infrared_active_lines": 6, "strongest_line_cm-1": 2127, "its_intensity_km_per_mol": 4272, "total_intensity_km_per_mol": 6274, "highest_polar_longitudinal_frequency_cm-1": 2149, "lines": [{"frequency_cm-1": 40, "symmetry": "T2g", "relative_intensity": null, "raman_active": true, "kinetic_energy": "Cs 100%"}, {"frequency_cm-1": 45, "symmetry": "T1g", "relative_intensity": null, "raman_active": false, "kinetic_energy": "N 75%, C 25%", "motion": "shifts CN groups"}, {"frequency_cm-1": 48, "symmetry": "T1u", "relative_intensity": 4, "raman_active": false, "kinetic_energy": "Cs 47%, N 20%, C 15%"}, {"frequency_cm-1": 162, "symmetry": "T2u", "relative_intensity": null, "raman_active": false, "kinetic_energy": "N 86%", "motion": "shifts CN groups"}, {"frequency_cm-1": 233, "symmetry": "T1u", "relative_intensity": 1, "raman_active": false, "kinetic_energy": "N 69%, Fe 24%"}, {"frequency_cm-1": 234, "symmetry": "T2g", "relative_intensity": null, "raman_active": true, "kinetic_energy": "N 88%", "motion": "shifts CN groups"}, {"frequency_cm-1": 302, "symmetry": "T1u", "relative_intensity": 26, "raman_active": false, "kinetic_energy": "Mg 75%"}, {"frequency_cm-1": 368, "symmetry": "T1g", "relative_intensity": null, "raman_active": false, "kinetic_energy": "C 75%, N 25%", "motion": "turns CN groups"}, {"frequency_cm-1": 471, "symmetry": "Eg", "relative_intensity": null, "raman_active": true, "kinetic_energy": "N 55%, C 45%", "motion": "shifts CN groups"}, {"frequency_cm-1": 495, "symmetry": "A1g", "relative_intensity": null, "raman_active": true, "kinetic_energy": "N 55%, C 45%", "motion": "shifts CN groups"}, {"frequency_cm-1": 498, "symmetry": "T1u", "relative_intensity": 8, "raman_active": false, "kinetic_energy": "C 47%, N 33%", "motion": "shifts CN groups"}, {"frequency_cm-1": 508, "symmetry": "T2u", "relative_intensity": null, "raman_active": false, "kinetic_energy": "C 86%", "motion": "turns CN groups"}, {"frequency_cm-1": 544, "symmetry": "T2g", "relative_intensity": null, "raman_active": true, "kinetic_energy": "C 88%", "motion": "turns CN groups"}, {"frequency_cm-1": 629, "symmetry": "T1u", "relative_intensity": 7, "raman_active": false, "kinetic_energy": "C 53%, Fe 37%"}, {"frequency_cm-1": 2127, "symmetry": "T1u", "relative_intensity": 100, "raman_active": false, "kinetic_energy": "C 54%, N 46%", "motion": "stretches C–N"}, {"frequency_cm-1": 2139, "symmetry": "Eg", "relative_intensity": null, "raman_active": true, "kinetic_energy": "C 55%, N 45%", "motion": "stretches C–N"}, {"frequency_cm-1": 2199, "symmetry": "A1g", "relative_intensity": null, "raman_active": true, "kinetic_energy": "C 55%, N 45%", "motion": "stretches C–N"}]}, "ground_state": {"method": "r²SCAN", "program": "dft", "energy_above_hull_meV_per_atom": 0, "magnetic_order": "none"}, "notes_on_the_results": {"notes": ["By symmetry, the optical modes are 2A1g + 2Eg + 3T2g, seen in Raman spectra alone; 6T1u, seen in infrared spectra alone; and 2T1g + 2T2u, seen in neither.", "The Born charges, as means over directions and each element's atoms, are 1.29 for Cs, 2.84 for Mg, −2.40 for Fe, 0.83 for C and −1.33 for N. A line's dipole needn't follow from the mean Born charges, since their principal values run from 0.22 to 2.04 for C and from −2.34 to −0.83 for N. A flat surface's strongest phonon polariton, at which the permittivity is −1, lies at 2143 cm⁻¹."]}, "run_times": {"this_property": ["r²SCAN DFPT Γ-point phonons, permittivity and Born charges with their ground state (16 atoms, 3×3×3 k-mesh, further k-points of its own for the field's response): 19 s on 16 vCPUs (AMD EPYC)."]}}